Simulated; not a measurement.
{"material": "GaN with Er on 16.7% of the cation sites, stress-free", "wanted": "its permittivity, stiffness and piezoelectric constants", "series": ["GaN with 8 X on cation sites, in a cell of 48 formula units, stress-free: the element X changes", "GaN with n Er on cation sites, in a cell of 48 formula units, stress-free: the number n changes"], "method": "Plane-wave PAW DFT in our DFT code, at 0 K, in a neutral periodic cell of 48 formula units, Ga40Er8N48, with a smooth cutoff centred at 570 eV (510 in HSE06). Structures were searched with the learned potential PET-MAD, and relaxed on the forces of r²SCAN+rVV10. The cations are in one fixed quasi-random arrangement. The cell's a and c are relaxed, and it keeps its hexagonal shape. The 4f shell of Er is held in the core. Values in r²SCAN, PBEsol, LDA and HSE06 are each relaxed again in that functional, on its own lattice. Gaps are between the last filled and the first empty level on four k-points that include Γ, after a search for lower electronic states. Optical permittivities and Born charges are by perturbation theory, on k-points that our DFT code refines. The ions' harmonic response, the stiffness and the Berry phases are by finite differences on a shifted 2×2×2 k-mesh, and in HSE06 on those four points.", "definitions": "Permittivities are relative and at fixed strain, stiffnesses are at fixed field, and piezoelectric constants are the proper ones. All are those of one domain, with no part from moving walls, hopping defects or a change of phase. Axis 3 is c, from a cation to the anion that it bonds along c, and the tensors are averaged about it. d33f = e33/C33 and e31f = e31 − e33·C13/C33 are a clamped film's, kt² = e33²/(e33² + ε₀·ε33·C33), and the sound speed is the longitudinal one at open circuit. The effective polar frequency is that at which one vibration with all the Born charges' strength would give the ions' part of the permittivity. The shifts are means along axis 3, for a field or a strain along it, and linearity is tested only there. Coordinations are Hoppe's effective ones.", "known_errors": ["Mean errors of r²SCAN+rVV10 against measurements at room temperature, with marks that were set beforehand: undoped wurtzites' stiffness, 5% on 15 values (mark 10%); undoped wurtzites' piezoelectric constants, 17% on 6 values (mark 20%); undoped wurtzites' static permittivity, 8% on 5 values (mark 15%); d33 in wurtzite alloys other than AlScN, 57% on 4 values (mark 30%), which misses; their gain in d33, 37% on 6 changes with doping (mark 50%); wurtzites' optical permittivity, 12% on 11 values (mark 10%) and 37% on 5 changes with doping (mark 50%), which misses.", "For GaN alone, the sizes were off by these amounts: static permittivity +0 to +1% (2 values); stiffness −2 to +5% (5 values); optical permittivity +1% (1 value).", "Most alloys' measured values are films' or resonators', and laboratories differ by up to about half, so that error may not all be the method's. Strained films, GaN's piezoelectric constants and hosts other than AlN, GaN and ZnO weren't checked against measurements.", "Against denser k-meshes, in three alloys, the semilocal permittivities, stiffnesses and e33 moved by 0.2% at most, and the shears' e by under 2%.", "In 8 polar cells VASP, along our DFT code's patterns of shifts, differed on average by 12.6% in the ions' part of ε33, 1.2% in e33 and 0.3% in C33.", "In 12 nitride alloys, the standard deviation between two or three quasi-random arrangements was 0 to 8% in e33, 1 to 12% in d33f and 0 to 5% in ε33."], "phases": {"wurtzite": {"static_permittivity_33": {"r²SCAN+rVV10": 12.11, "r²SCAN": 12.2, "PBEsol": 12.8, "LDA": 12.34, "HSE06": 11.85}, "static_permittivity_11": {"r²SCAN+rVV10": 10.34, "r²SCAN": 10.41, "PBEsol": 10.91, "LDA": 10.55, "HSE06": 10.02}, "optical_permittivity_33": {"r²SCAN+rVV10": 5.84, "r²SCAN": 5.83, "PBEsol": 6.37, "LDA": 6.2, "HSE06": 5.47}, "optical_permittivity_11": {"r²SCAN+rVV10": 5.72, "r²SCAN": 5.71, "PBEsol": 6.22, "LDA": 6.07, "HSE06": 5.36}, "e33_C_per_m2": {"r²SCAN+rVV10": 1.3, "r²SCAN": 1.22, "PBEsol": 1.27, "LDA": 1.34, "HSE06": 1.27}, "e31_C_per_m2": {"r²SCAN+rVV10": -0.55, "r²SCAN": -0.51, "PBEsol": -0.53, "LDA": -0.57, "HSE06": -0.52}, "e15_C_per_m2": {"r²SCAN+rVV10": -0.33, "r²SCAN": -0.3, "PBEsol": -0.31, "LDA": -0.33, "HSE06": -0.3}, "d33_pm_per_V": {"r²SCAN+rVV10": 7.0, "r²SCAN": 6.6, "PBEsol": 7.3, "LDA": 7.3, "HSE06": 6.7}, "d31_pm_per_V": {"r²SCAN+rVV10": -3.2, "r²SCAN": -3.0, "PBEsol": -3.3, "LDA": -3.3, "HSE06": -3.0}, "d15_pm_per_V": {"r²SCAN+rVV10": -4.2, "r²SCAN": -3.8, "PBEsol": -4.2, "LDA": -4.3, "HSE06": -3.7}, "d33f_pm_per_V": {"r²SCAN+rVV10": 4.49, "r²SCAN": 4.27, "PBEsol": 4.66, "LDA": 4.61, "HSE06": 4.4}, "e31f_C_per_m2": {"r²SCAN+rVV10": -1.07, "r²SCAN": -0.99, "PBEsol": -1.04, "LDA": -1.12, "HSE06": -1.02}, "thickness_coupling_kt2_percent": {"r²SCAN+rVV10": 5.2, "r²SCAN": 4.6, "PBEsol": 5.0, "LDA": 5.4, "HSE06": 5.1}, "C33_GPa": {"r²SCAN+rVV10": 289, "r²SCAN": 287, "PBEsol": 273, "LDA": 290, "HSE06": 288}, "C11_GPa": {"r²SCAN+rVV10": 294, "r²SCAN": 291, "PBEsol": 279, "LDA": 296, "HSE06": 297}, "C12_GPa": {"r²SCAN+rVV10": 135, "r²SCAN": 130, "PBEsol": 127, "LDA": 138, "HSE06": 131}, "C13_GPa": {"r²SCAN+rVV10": 116, "r²SCAN": 111, "PBEsol": 110, "LDA": 119, "HSE06": 112}, "C44_GPa": {"r²SCAN+rVV10": 78, "r²SCAN": 79, "PBEsol": 74, "LDA": 77, "HSE06": 81}, "sound_speed_along_c_km_per_s": {"r²SCAN+rVV10": 6.69, "r²SCAN": 6.67, "PBEsol": 6.5, "LDA": 6.63, "HSE06": 6.7}, "gap_eV": {"r²SCAN+rVV10": 2.36, "r²SCAN": 2.35, "PBEsol": 1.91, "LDA": 2.13, "HSE06": 3.13}, "lattice_constants_A": {"r²SCAN+rVV10": [3.278, 5.24], "r²SCAN": [3.285, 5.254], "PBEsol": [3.281, 5.247], "LDA": [3.25, 5.2], "HSE06": [3.288, 5.249]}, "what_explains_them_in_r²SCAN+rVV10": {"c_over_a": 1.599, "mean_u": 0.3817, "least_and_most_buckling_of_a_column_A": [0.34, 0.71], "volume_per_cation_site_A3": 24.38, "density_g_per_cm3": 6.811, "by_element": {"Ga": {"coordination": 4.0, "bond_A": 1.958, "bader_charge_e": 1.64, "born_charge_11_33_e": [2.67, 2.78], "shift_against_N_pm_per_MV_per_cm": 0.26, "shift_against_N_pm_per_percent_of_strain": 0.77}, "Er": {"coordination": 4.0, "bond_A": 2.195, "bader_charge_e": 1.93, "born_charge_11_33_e": [3.01, 3.34], "shift_against_N_pm_per_MV_per_cm": 0.44, "shift_against_N_pm_per_percent_of_strain": 2.74}, "N": {"coordination": 3.8, "bond_A": 1.977, "bader_charge_e": -1.69, "born_charge_11_33_e": [-2.73, -2.87]}}, "largest_shear_stress_that_the_held_shape_leaves_GPa": 0.3, "effective_polar_frequency_11_33_per_cm": [524, 472], "ions'_part_of_the_permittivity_33": {"linear": 6.27, "between fields of ±1 MV/cm": 6.27}, "with_the_ions_clamped": {"e33_C_per_m2": -0.86, "C33_GPa": 395}, "ions'_part_of_e33_C_per_m2": {"linear": 2.16, "between strains of ±0.5%": 2.16}}}}, "changes": {"from": "GaN, stress-free", "the wurtzite phase's static permittivity along c": {"r²SCAN+rVV10": 1.57, "r²SCAN": 1.57, "PBEsol": 1.61, "LDA": 1.64, "HSE06": 1.57, "methods_agree_on_the_sign": "yes"}, "the wurtzite phase's e33, in C/m²": {"r²SCAN+rVV10": 0.51, "r²SCAN": 0.49, "PBEsol": 0.52, "LDA": 0.53, "HSE06": 0.5, "methods_agree_on_the_sign": "yes"}, "the wurtzite phase's d33 with its plane clamped, in pm/V": {"r²SCAN+rVV10": 2.53, "r²SCAN": 2.45, "PBEsol": 2.7, "LDA": 2.63, "HSE06": 2.48, "methods_agree_on_the_sign": "yes"}, "the wurtzite phase's thickness coupling kt², in %": {"r²SCAN+rVV10": 3.6, "r²SCAN": 3.2, "PBEsol": 3.5, "LDA": 3.7, "HSE06": 3.5, "methods_agree_on_the_sign": "yes"}, "the wurtzite phase's C33, in GPa": {"r²SCAN+rVV10": -115, "r²SCAN": -112, "PBEsol": -109, "LDA": -119, "HSE06": -113, "methods_agree_on_the_sign": "yes"}}, "r²SCAN+rVV10_structure_of_the_wurtzite_phase": {"cell_A": [[9.833, 0.0, 0.0], [0.0, 11.354, 0.0], [0.0, 0.0, 10.481]], "fractional_positions": {"Ga": "0.0019 0.0008 0.9999; 0.1630 0.2471 0.9984; 0.9980 0.1627 0.2493; 0.1612 0.4085 0.2478; 0.9935 0.0001 0.5004; 0.1570 0.2501 0.4997; 0.9975 0.1667 0.7496; 0.1629 0.4107 0.7525; 0.0076 0.5037 0.9967; 0.1574 0.7556 0.0023; 0.0029 0.6740 0.2506; 0.1576 0.9241 0.2481; 0.9946 0.4996 0.5063; 0.1562 0.7559 0.5004; 0.9968 0.6677 0.7489; 0.1580 0.9211 0.7531; 0.3282 0.9994 0.0023; 0.4989 0.2512 0.0047; 0.3293 0.1733 0.2459; 0.5072 0.4024 0.2517; 0.5058 0.2441 0.4957; 0.3293 0.1597 0.7527; 0.3299 0.4902 0.0139; 0.4986 0.7523 0.9988; 0.5037 0.9258 0.2528; 0.5079 0.7534 0.5070; 0.4991 0.9192 0.7494; 0.8341 0.2513 0.9955; 0.6703 0.1609 0.2543; 0.6747 0.9973 0.5026; 0.8338 0.2497 0.5049; 0.6691 0.1644 0.7450; 0.8400 0.4189 0.7542; 0.6644 0.4996 0.9992; 0.8429 0.7499 0.9975; 0.8391 0.9196 0.2534; 0.6761 0.5002 0.5100; 0.8351 0.7494 0.5055; 0.6754 0.6722 0.7527; 0.8407 0.9148 0.7478", "Er": "0.3316 0.0037 0.4913; 0.5050 0.4042 0.7485; 0.3270 0.6720 0.2338; 0.3291 0.4935 0.4812; 0.3276 0.6709 0.7554; 0.6679 0.0016 0.9928; 0.8429 0.4133 0.2467; 0.6694 0.6731 0.2489", "N": "0.9976 0.0043 0.1867; 0.1592 0.2464 0.1849; 0.9952 0.1637 0.4388; 0.1364 0.4063 0.4315; 0.9977 0.0049 0.6876; 0.1640 0.2458 0.6896; 0.9983 0.1656 0.9366; 0.1669 0.4122 0.9410; 0.0230 0.5152 0.1804; 0.1475 0.7684 0.1842; 0.9971 0.6636 0.4398; 0.1450 0.9139 0.4323; 0.0032 0.5005 0.6942; 0.1455 0.7625 0.6858; 0.0033 0.6654 0.9348; 0.1648 0.9191 0.9410; 0.3306 0.0051 0.1965; 0.5040 0.2396 0.1908; 0.3294 0.1910 0.4302; 0.5263 0.4065 0.4418; 0.3270 0.9956 0.7007; 0.4971 0.2213 0.6787; 0.3326 0.1666 0.9423; 0.4951 0.4168 0.9563; 0.3353 0.4754 0.2058; 0.5013 0.7741 0.1791; 0.3324 0.6869 0.4516; 0.5198 0.9120 0.4383; 0.3200 0.4903 0.6889; 0.5169 0.7580 0.6920; 0.3277 0.6609 0.9734; 0.4807 0.9103 0.9334; 0.6716 0.9995 0.2020; 0.8326 0.2314 0.1810; 0.6726 0.1622 0.4421; 0.8339 0.4151 0.4563; 0.6722 0.9979 0.6958; 0.8334 0.2521 0.6922; 0.6645 0.1876 0.9291; 0.8380 0.4199 0.9455; 0.6544 0.4923 0.1821; 0.8509 0.7613 0.1823; 0.6697 0.6642 0.4578; 0.8348 0.9131 0.4421; 0.6844 0.5093 0.6962; 0.8371 0.7519 0.6912; 0.6689 0.6688 0.9443; 0.8523 0.9089 0.9320"}}, "run_times": ["one phase's search with PET-MAD, and its r²SCAN+rVV10 relaxations in our DFT code (96 atoms): 171 s on 4 vCPUs (AMD EPYC).", "one phase's search with PET-MAD, and its r²SCAN+rVV10 relaxations in our DFT code (96 atoms): 201 s on 8 vCPUs (AMD EPYC).", "r²SCAN+rVV10 relaxations and responses to fields and strains, for 1 phase, in our DFT code (96 atoms): 129 s on one H100.", "the phases relaxed again in r²SCAN, in our DFT code, with steps from PET-MAD (96 atoms): 57 s on 4 vCPUs (AMD EPYC).", "r²SCAN relaxations and responses to fields and strains, for 1 phase, in our DFT code (96 atoms): 83 s on one H200.", "the phases relaxed again in PBEsol, in our DFT code, with steps from PET-MAD (96 atoms): 40 s on 4 vCPUs (AMD EPYC).", "PBEsol relaxations and responses to fields and strains, for 1 phase, in our DFT code (96 atoms): 86 s on one H100.", "the phases relaxed again in LDA, in our DFT code, with steps from PET-MAD (96 atoms): 53 s on 4 vCPUs (AMD EPYC).", "LDA relaxations and responses to fields and strains, for 1 phase, in our DFT code (96 atoms): 66 s on one H200.", "HSE06 relaxations and responses to fields and strains, for 1 phase, in our DFT code (96 atoms): 236 s on one H100."]}